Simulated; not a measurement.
{"formula": "Ba2B6O9(OH)4", "space_group": "P2_1", "property": "electric field gradients and quadrupole couplings", "method": {"name": "r²SCAN", "program": "dft", "known_error": "In our tests on 74 crystals, 83 quadrupole couplings of various elements lay typically 10% from the measured ones, and within 25% four times in five, though small ones can be far off."}, "notes": ["The gradients are for atoms at rest. Vzz is the tensor's principal value of largest size. A coupling is the size of eQVzz/h, for the isotope's tabulated quadrupole moment Q (Stone, IAEA, INDC(NDS)-0833, 2021). A site's number counts its element's sites in the structure's order.", "Our tests had no ²H. Where water or a CH₃, NH₃ or NH₄ group turns, a measured coupling is an average, and can be far smaller.", "The remaining notes are on the crystal's structure and ground state.", "The gap in r²SCAN is typically 20 to 30% too narrow, by our tests."], "caution": "Some of these results are doubtful; see the notes after them.", "structure": {"cell": {"a": 6.837, "b": 8.721, "c": 8.474, "beta": 100.68}, "sites": [["Ba", "2a", 0.1952, 0, 0.2822], ["Ba", "2a", 0.2458, 0.1397, 0.7638], ["H", "2a", 0.184, 0.8017, 0.6051], ["H", "2a", 0.3228, 0.5477, 0.7381], ["H", "2a", 0.3789, 0.8387, 0.0062], ["H", "2a", 0.4416, 0.2692, 0.2095], ["B", "2a", 0.0721, 0.3544, 0.0574], ["B", "2a", 0.0955, 0.3638, 0.3667], ["B", "2a", 0.1403, 0.6344, 0.0527], ["B", "2a", 0.355, 0.5699, 0.4089], ["B", "2a", 0.367, 0.463, 0.9636], ["B", "2a", 0.4577, 0.2935, 0.4526], ["O", "2a", 0.0083, 0.5158, 0.0344], ["O", "2a", 0.0375, 0.2944, 0.2075], ["O", "2a", 0.063, 0.7747, 0.0794], ["O", "2a", 0.0823, 0.8736, 0.5573], ["O", "2a", 0.162, 0.5273, 0.3614], ["O", "2a", 0.2507, 0.2705, 0.4657], ["O", "2a", 0.2669, 0.465, 0.7924], ["O", "2a", 0.2802, 0.337, 0.039], ["O", "2a", 0.3351, 0.6137, 0.0411], ["O", "2a", 0.4087, 0.7232, 0.4078], ["O", "2a", 0.4171, 0.9459, 0.0173], ["O", "2a", 0.4879, 0.721, 0.6908], ["O", "2a", 0.4973, 0.962, 0.5481]], "relaxed_in": "r²SCAN", "starting_structure": "a measured one from the Crystallography Open Database"}, "values": {"sites": {"Ba1": {"Vzz_1e21_V_per_m2": 12.7, "asymmetry": 0.7, "isotope": "137Ba", "quadrupole_coupling_size_MHz": 72.2, "highest_NQR_line_MHz": 39.0}, "Ba2": {"Vzz_1e21_V_per_m2": -8.97, "asymmetry": 0.69, "isotope": "137Ba", "quadrupole_coupling_size_MHz": 51.2, "highest_NQR_line_MHz": 27.6}, "H1": {"Vzz_1e21_V_per_m2": 4.09, "asymmetry": 0.08, "isotope": "2H", "quadrupole_coupling_size_MHz": 0.282, "highest_NQR_line_MHz": 0.217}, "H2": {"Vzz_1e21_V_per_m2": 3.86, "asymmetry": 0.08, "isotope": "2H", "quadrupole_coupling_size_MHz": 0.267, "highest_NQR_line_MHz": 0.205}, "H3": {"Vzz_1e21_V_per_m2": 3.91, "asymmetry": 0.07, "isotope": "2H", "quadrupole_coupling_size_MHz": 0.27, "highest_NQR_line_MHz": 0.207}, "H4": {"Vzz_1e21_V_per_m2": 3.18, "asymmetry": 0.07, "isotope": "2H", "quadrupole_coupling_size_MHz": 0.22, "highest_NQR_line_MHz": 0.169}, "B1": {"Vzz_1e21_V_per_m2": -0.57, "asymmetry": 0.8, "Vzz_axis": "at 20° to its shortest bond (to O)", "isotope": "11B", "quadrupole_coupling_size_MHz": 0.562, "highest_NQR_line_MHz": 0.309}, "B2": {"Vzz_1e21_V_per_m2": 0.39, "asymmetry": 0.42, "Vzz_axis": "towards a neighbouring O", "isotope": "11B", "quadrupole_coupling_size_MHz": 0.383, "highest_NQR_line_MHz": 0.197}, "B3": {"Vzz_1e21_V_per_m2": 2.86, "asymmetry": 0.07, "Vzz_axis": "at 86° to its shortest bond (to O)", "isotope": "11B", "quadrupole_coupling_size_MHz": 2.8, "highest_NQR_line_MHz": 1.4}, "B4": {"Vzz_1e21_V_per_m2": 2.59, "asymmetry": 0.13, "Vzz_axis": "at 90° to its shortest bond (to O)", "isotope": "11B", "quadrupole_coupling_size_MHz": 2.54, "highest_NQR_line_MHz": 1.27}, "B5": {"Vzz_1e21_V_per_m2": 0.35, "asymmetry": 0.31, "Vzz_axis": "towards a neighbouring O", "isotope": "11B", "quadrupole_coupling_size_MHz": 0.34, "highest_NQR_line_MHz": 0.173}, "B6": {"Vzz_1e21_V_per_m2": -0.42, "asymmetry": 0.37, "Vzz_axis": "at 24° to its shortest bond (to O)", "isotope": "11B", "quadrupole_coupling_size_MHz": 0.417, "highest_NQR_line_MHz": 0.213}, "O1": {"Vzz_1e21_V_per_m2": 7.43, "asymmetry": 0.38, "isotope": "17O", "quadrupole_coupling_size_MHz": 4.6, "highest_NQR_line_MHz": 1.34}, "O2": {"Vzz_1e21_V_per_m2": 9.92, "asymmetry": 0.64, "isotope": "17O", "quadrupole_coupling_size_MHz": 6.14, "highest_NQR_line_MHz": 1.72}, "O3": {"Vzz_1e21_V_per_m2": -8.96, "asymmetry": 0.95, "isotope": "17O", "quadrupole_coupling_size_MHz": 5.55, "highest_NQR_line_MHz": 1.48}, "O4": {"Vzz_1e21_V_per_m2": 12.3, "asymmetry": 0.7, "isotope": "17O", "quadrupole_coupling_size_MHz": 7.6, "highest_NQR_line_MHz": 2.11}, "O5": {"Vzz_1e21_V_per_m2": 7.87, "asymmetry": 0.05, "isotope": "17O", "quadrupole_coupling_size_MHz": 4.87, "highest_NQR_line_MHz": 1.46}, "O6": {"Vzz_1e21_V_per_m2": 8.59, "asymmetry": 0.89, "isotope": "17O", "quadrupole_coupling_size_MHz": 5.31, "highest_NQR_line_MHz": 1.43}, "O7": {"Vzz_1e21_V_per_m2": 11.7, "asymmetry": 0.82, "isotope": "17O", "quadrupole_coupling_size_MHz": 7.27, "highest_NQR_line_MHz": 1.98}, "O8": {"Vzz_1e21_V_per_m2": 8.23, "asymmetry": 0.8, "isotope": "17O", "quadrupole_coupling_size_MHz": 5.1, "highest_NQR_line_MHz": 1.39}, "O9": {"Vzz_1e21_V_per_m2": 6.76, "asymmetry": 0.5, "isotope": "17O", "quadrupole_coupling_size_MHz": 4.19, "highest_NQR_line_MHz": 1.2}, "O10": {"Vzz_1e21_V_per_m2": 9.23, "asymmetry": 0.69, "isotope": "17O", "quadrupole_coupling_size_MHz": 5.72, "highest_NQR_line_MHz": 1.59}, "O11": {"Vzz_1e21_V_per_m2": 12.1, "asymmetry": 0.68, "isotope": "17O", "quadrupole_coupling_size_MHz": 7.47, "highest_NQR_line_MHz": 2.09}, "O12": {"Vzz_1e21_V_per_m2": 10.5, "asymmetry": 0.86, "isotope": "17O", "quadrupole_coupling_size_MHz": 6.49, "highest_NQR_line_MHz": 1.76}, "O13": {"Vzz_1e21_V_per_m2": 7.96, "asymmetry": 0.05, "isotope": "17O", "quadrupole_coupling_size_MHz": 4.93, "highest_NQR_line_MHz": 1.48}}}, "ground_state": {"method": "r²SCAN", "program": "dft", "energy_above_hull_meV_per_atom": 0, "magnetic_order": "none"}, "notes_on_the_results": {"notes": ["By Löwdin's projections, B1's p orbital along the axis of Vzz holds 0.60 electrons, and the two across it 0.58 each on average; B3's p orbital along the axis of Vzz holds 0.48 electrons, and the two across it 0.63 each on average; B4's p orbital along the axis of Vzz holds 0.52 electrons, and the two across it 0.62 each on average. These counts move charge from anions to cations, so they compare only between sites with like neighbours, and to about 0.03 electron. In our tests an imbalance of under 0.2 electron followed the gradient poorly.", "Where the asymmetry is near 1, Vzz's sign and axis say little."]}, "run_times": {"this_property": ["r²SCAN single point with electric field gradients (50 atoms, 90 k-points): 26 s on 16 vCPUs (AMD EPYC).", "r²SCAN single point (50 atoms, 90 k-points): 45 s on 16 vCPUs (AMD EPYC).", "Together these used 19 vCPU-minutes."]}}